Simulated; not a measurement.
{"formula": "WB", "space_group": "I4_1/amd", "property": "the elastic constants, and the bulk, shear and Young's moduli", "method": {"name": "small strains, starting from the crystal as relaxed in optB86b-vdW", "program": "VASP 6.6.1", "run_in": "optB86b-vdW", "as_run": ["VASP strained the relaxed crystal, in optB86b-vdW."], "in_general": "The cell is strained slightly along each independent direction, its atoms are relaxed, and the elastic constants are read from the stresses, in the ground state's own method and magnetic order. The moduli are Hill's means for a dense polycrystal at 0 K. They say how a perfect crystal gives at first, and nothing of when it yields or breaks. Our DFT code, VASP or ABINIT gives the forces and stresses, and our own scripts fit the constants to them. Outside our DFT code they also relax the atoms, and they correct VASP's stress for its cutoff."}, "notes": ["VASP strained the relaxed crystal, in optB86b-vdW."], "structure": {"origin_choice": 2, "cell": {"a": 3.136, "c": 16.931}, "sites": [["W", "8e", 0, 0.25, 0.0721], ["B", "8e", 0, 0.25, 0.2186]], "relaxed_in": "optB86b-vdW", "starting_structure": "a measured one from the Crystallography Open Database"}, "values": {"bulk_modulus_in_GPa": 350, "shear_modulus_in_GPa": 204, "Young's_modulus_in_GPa": 512}, "notes_on_the_results": {"notes": ["Elastic constants in GPa (atoms relaxed under strains of about 2%, x along a and y in the plane of a and b): C₁₁ = 565, C₁₂ = 243, C₁₃ = 238, C₃₃ = 586, C₄₄ = 224, C₆₆ = 254.", "A polycrystal, by Hill's mean: bulk modulus 350 GPa, shear modulus 204 GPa, Young's modulus 512 GPa, Poisson's ratio 0.26."]}, "run_times": {"this_calculation": ["The learned potential PET-OMat, finite-difference Hessian to precondition DFT's relaxation, 4 runs (8 atoms): 12 s each on 4 vCPUs (AMD EPYC), summing to 48 s.", "VASP, optB86b-vdW relaxation in a fixed cell for the elastic constants, 4 runs (8 atoms, 22×22×22 k-mesh, 3 steps): 34 to 99 min each on 16 vCPUs (AMD EPYC), summing to 4.4 h.", "Together these used 70 vCPU-hours."]}}